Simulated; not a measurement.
{"formula": "Zn7P10", "space_group": "Fdd2", "property": "self-trapping of a carrier as a small polaron", "of": {"carrier": "electron"}, "method": {"name": "r²SCAN supercell at one k-point, searched from several distortions in PBEsol, with the carrier's self-interaction avoided by taking its energy from an orbital of the distorted, neutral cell and its forces from a run with a twentieth of it, and corrected for the cell's size", "program": "VASP 6.6.1, with our DFT code for the permittivities, and pydefect 0.10.1 for the correction", "known_error": "In 34 cases in oxides and halides, of which only three were free holes, it agreed with measurement on whether a carrier traps itself."}, "notes": ["A starting distortion around a single atom was calculated for Zn, and for no other element.", "Only a few of the crystal's bonds and sites were distorted, so a trap elsewhere isn't ruled out.", "The remaining notes are on the crystal's structure and ground state.", "The gap in r²SCAN is typically 20 to 30% too narrow, by our tests."], "structure": {"cell": {"a": 21.507, "b": 26.074, "c": 4.36}, "sites": [["Zn", "8a", 0, 0, 0], ["Zn", "16b", 0.0002, 0.2019, 0.4709], ["Zn", "16b", 0.1117, 0.2896, 0.6666], ["Zn", "16b", 0.1204, 0.4226, 0.2698], ["P", "16b", 0.036, 0.1376, 0.821], ["P", "16b", 0.0416, 0.0611, 0.6375], ["P", "16b", 0.0439, 0.4402, 0.8615], ["P", "16b", 0.0497, 0.3696, 0.5967], ["P", "16b", 0.0798, 0.2482, 0.2149]], "relaxed_in": "r²SCAN", "starting_structure": "a calculated one from the Materials Cloud three-dimensional crystals database, as copied in the data set Massive Atomic Diversity"}, "values": {"trapping_energy_eV": 0.0}, "ground_state": {"method": "r²SCAN", "program": "our DFT code", "energy_above_hull_meV_per_atom": 71, "magnetic_order": "none"}, "notes_on_the_results": {"notes": ["The supercell has 102 atoms, and its images lie 12.6 Å apart. In that cell, at one mean-value k-point, away from Γ, VASP relaxed five starting distortions with PBEsol, in which none bound the electron, and then the likeliest of them with r²SCAN. In r²SCAN, at that k-point, the undistorted cell's lowest empty orbital is 52% on Zn and 48% on P, counting only what lies within spheres about the atoms, which would miss much of it if it is s-like.", "No self-trapped electron was found. Held on a bonded pair of P that were 2.20 Å apart, it costs 0.41 eV more than a free electron at the conduction-band bottom, and is on the verge of spreading out. So the trapping energy is given as 0. A large polaron, wider than the cell, isn't ruled out."]}, "run_times": {"this_property": ["Our DFT code, r²SCAN single point (34 atoms, 24 k-points): 27 s on 4 vCPUs (AMD EPYC).", "Our DFT code, r²SCAN DFPT Γ-point phonons, permittivity and Born charges with their ground state (34 atoms, 36 k-points, 243-point k-mesh for the density and further k-points of its own for the field's response): 6.6 min on 16 vCPUs (AMD EPYC).", "pydefect, finite-size charge corrections: 4 s on 4 vCPUs (AMD EPYC)."]}}